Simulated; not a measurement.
{"step": "C2H2* → 2 CH*", "face": "γ-TiAl(110)", "about": "Part of a network of reactions for the thermal atomic layer deposition of TiAl on itself. The slab was cut from the crystal at rev-vdW-DF2's lattice (a = 2.808, c = 4.064 Å), and is 8.4 Å thick, with its lowest 57% of atoms held and Al outermost. Its indices are those of the usual four-atom cell, whose a is √2 times that one. In rev-vdW-DF2 it had the lowest surface energy, by only 1 to 3%, of 8 endings of 5 low-index faces that aren't polar, each in its smallest cell, at chemical potentials midway between those of the film's equilibria with its two neighbouring solids. In rev-vdW-DF2's tests of this slab with Cl, CO and an adatom, a finer k-mesh than the energies' moved an energy of adsorption by up to 0.02 eV (1.3%), a wider cell (where the site was the same) by 0.02 eV (1.4%), and more held layers by 0.09 eV (6.0%), where the percentages are of those energies' mean size. The film is taken to be this form of the crystal, though it may grow in another, or be amorphous. The clean slab has no moment in rev-vdW-DF2, but r²SCAN+rVV10 has a magnetic state that is 5 meV an atom lower, which isn't used.", "method": "Plane-wave PAW DFT in our DFT code. rev-vdW-DF2 made the structures and vibrations, from starts that learned potentials proposed, and r²SCAN+rVV10, optB88-vdW and RPBE are single points on those structures. optB88-vdW is close kin to rev-vdW-DF2, so their agreement shows little, and RPBE has no dispersion, so it binds large fragments too weakly. A star marks what is adsorbed. Each fragment is alone in its cell on a clean face, where a film that grows is crowded and rough. Energies are electronic, with no zero-point energy unless they say so. The slab is Al48Ti36, with its lowest 48 atoms held, in a cell of 1.37 nm² by 22.5 Å, with a dipole correction. Its k-mesh is 2×2 shifted for structures and 3×3 for energies, which are extrapolated from a Gaussian smearing of 0.2 eV. Each energy had a search for lower electronic states. rev-vdW-DF2's also tested for a magnet, and the other methods have spin only where it found one. Wavenumbers are with the slab held still, so by the reduced mass the stretch of a bond to one of its atoms is too low, by up to about half where that atom is much the lighter. Reactants and products are each at their lowest found, and apart, from runs that aren't among those timed here. Free molecules and solids were relaxed in rev-vdW-DF2 too, in cells and meshes of their own, and each method has one cutoff for them and the slab. Atoms count as bonded within 1.22 times the sum of their covalent radii plus 0.1 Å, and hollows of different stacking aren't told apart.", "search": "The learned potential PET-MAD began 18 scans and 40 guesses with the bonds half made, and refined the lowest, which it also tried at 24 other places. Another learned potential climbed from 32 copies of the lowest tops. DFT tried 1 of the lowest paths, and a lower one may exist. Moves between sites and conformers are taken to be faster than the step. One calculator jumped between all these structures, which is the likely cause of any warning on its trajectory's energy.", "known_errors": ["Against 15 barriers of small molecules on Ru, Rh, Ir and NiAl, derived from measurements (three are those of functionals that match molecular beams, one of them RPBE), the mean absolute error was 0.41 eV (46% of the mean size) in rev-vdW-DF2, 0.50 (55%) in r²SCAN+rVV10, 0.35 (39%) in optB88-vdW and 0.16 (18%) in RPBE. On average rev-vdW-DF2 put the 7 from the gas 0.56 eV (77%) too low, the 5 splittings on the surface 0.29 eV (31%) too low and the 3 recombinations 0.28 eV (22%) too high. In rev-vdW-DF2, 29 differences between them of over 0.2 eV (0.87 on average) were 58% off, and 86% had the right sign. So rev-vdW-DF2 missed our pass mark (0.2 eV and 25%, with differences under 50% off and 85% right in sign). RPBE met it. Trends between faces are barely tested. No measured case had a halogen, a precursor or a large ligand, or was on Mo or a silicide.", "A random 162 steps were searched again on PET-MAD alone, about three times as hard and from another seed. In rev-vdW-DF2 its top was over 0.1 eV lower (about 14% of a typical barrier) in 24, and that much higher in 11. Only 10 of the lower ones were converged saddles that lead to the products, and those were at most 0.5 eV lower.", "As a test of the program alone, VASP made r²SCAN+rVV10 single points on the same structures for 1099 steps of smaller fragments without spin. Its barriers differed from our DFT code's by a mean 0.004 eV (0.6% of their mean size), and by at most 0.03."], "outcome": "The top is a saddle that was converged on DFT's forces, with a negative curvature along its mode. DFT relaxations from its two sides gave the structures before and after it. Those could stop at 0.05 eV/Å, so either may be a shelf and no true minimum.", "top_above_the_reactants_eV": {"rev-vdW-DF2": 0.31, "r²SCAN+rVV10": 0.35, "optB88-vdW": 0.29, "RPBE": 0.37, "range": "0.08 eV, 24% of their mean size (0.06 eV without RPBE)"}, "top_above_the_free_molecule_eV": {"rev-vdW-DF2": -2.36, "r²SCAN+rVV10": -2.5, "optB88-vdW": -2.31, "RPBE": -1.52, "range": "0.98 eV, 45% of their mean size (0.19 eV without RPBE)", "signs": "agree"}, "reaction_energy_eV": {"rev-vdW-DF2": -0.46, "r²SCAN+rVV10": -0.55, "optB88-vdW": -0.49, "RPBE": -0.39, "range": "0.16 eV, 34% of their mean size (0.09 eV without RPBE)", "signs": "agree"}, "rates": {"about": "By transition-state theory, at kT/h over the highest in free energy of the top and the two sides, with no tunnelling, diffusion or count of equivalent paths. Where two fragments meet, a constant is per site, and is to be multiplied by both coverages. The adsorbate's atoms vibrate harmonically on a rigid slab, with imaginary modes and those under 50 cm⁻¹ raised to that, which understates the entropy of what is loosely bound.", "°C": [200, 300, 400], "forward": {"rev-vdW-DF2_zero_point_change_to_the_top_eV": -0.08, "rev-vdW-DF2_prefactor_over_the_top_at_300_°C_per_s": "1.2e+13", "log10_rate_constant_per_s": {"rev-vdW-DF2": [10.6, 11.1, 11.5], "r²SCAN+rVV10": [10.1, 10.7, 11.1], "optB88-vdW": [10.8, 11.2, 11.6], "RPBE": [10.0, 10.6, 11.0], "range": [0.8, 0.6, 0.6], "range_without_RPBE": [0.7, 0.5, 0.5]}}, "backward": {"rev-vdW-DF2_zero_point_change_to_the_top_eV": 0.01, "rev-vdW-DF2_prefactor_over_the_top_at_300_°C_per_s": "4.5e+12", "log10_rate_constant_per_s": {"rev-vdW-DF2": [4.4, 5.8, 6.9], "r²SCAN+rVV10": [2.9, 4.6, 5.8], "optB88-vdW": [4.2, 5.7, 6.7], "RPBE": [4.5, 5.9, 6.9], "range": [1.6, 1.3, 1.1], "range_without_RPBE": [1.5, 1.2, 1.1]}}, "from_the_gas": {"about": "Of an ideal gas that is trapped at every collision, and then either leaves or takes this step, on 15 sites a nm².", "collisions_per_site_and_s_at_10_Pa": [16000.0, 14000.0, 13000.0], "log10_chance_per_collision": {"rev-vdW-DF2": [0.0, 0.0, 0.0], "r²SCAN+rVV10": [0.0, 0.0, 0.0], "optB88-vdW": [0.0, 0.0, 0.0], "RPBE": [0.0, 0.0, 0.0], "range": [0.0, 0.0, 0.0], "range_without_RPBE": [0.0, 0.0, 0.0]}}}, "in_rev-vdW-DF2": {"apart": {"C2H2*": "C to 2 Al and 1 Ti; C to 2 Al and 2 Ti", "CH*": "C to 2 Al and 2 Ti"}, "along_the_path": {"before": {"eV_against_the_top_on_the_structures_mesh": -0.14, "parting_C1–C3_Å": 1.64, "bonded": "C to 2 Al and 2 Ti (×2)"}, "top": {"eV_against_the_top_on_the_structures_mesh": 0.0, "parting_C1–C3_Å": 2.03, "bonded": "C to 2 Al and 2 Ti (×2)"}, "after": {"eV_against_the_top_on_the_structures_mesh": -0.67, "parting_C1–C3_Å": 3.05, "bonded": "C to 2 Al and 2 Ti (×2)"}}, "at_the_top": {"bonds_to_the_slab_Å": {"C1–Ti(s)": [2.07, 2.53], "C1–Al(s)": [2.15, 2.15], "C3–Al(s)": [2.13, 2.13], "C3–Ti(s)": [2.21, 2.31]}, "own_bonds_Å": {"C1–H2": 1.1, "C3–H4": 1.1}, "bader_charge_e": -2.9, "bader_charges_e": {"C1": -1.49, "H2": 0.05, "C3": -1.51, "H4": 0.05}, "work_function_eV": {"clean": 4.29, "with_it": 4.07}, "d_band_centre_of_the_bonded_atoms_when_clean_eV": 1.13, "largest_move_of_a_slab_atom_Å": 0.16, "wavenumbers_cm-1": "387i 193 394 443 456 487 636 669 856 874 2978 2998", "structure_Å": "C1 0.00 0.00 0.41; H2 0.00 -0.15 1.50; C3 0.00 2.03 0.41; H4 0.00 2.06 1.52; Ti(s) 0.00 -1.84 -1.33; Ti(s) 0.00 0.88 -1.47; Al(s) 2.07 -0.48 0.06; Al(s) -2.07 -0.48 0.06; Ti(s) 0.00 3.62 -1.26; Al(s) 2.08 2.34 0.09; Al(s) -2.08 2.34 0.08"}}, "notes": ["No barrier was sought between the gas and its adsorbed state."], "run_times": ["a search for a fragment's poses with the learned potential PET-MAD (88 atoms): 221 s on 16 vCPUs (AMD EPYC).", "a search for a step's saddles with the learned potential PET-MAD (88 atoms): 391 s on 16 vCPUs (Intel Xeon).", "rev-vdW-DF2 search for a saddle and its ends in our DFT code, with the learned potential PET-MAD choosing the steps (88 atoms): 348 s on 16 vCPUs (AMD EPYC).", "rev-vdW-DF2 relaxation of a slab in our DFT code (84 atoms): 24 s on 16 vCPUs (AMD EPYC).", "rev-vdW-DF2 single point on a slab in our DFT code, with a search for lower electronic states, 3 runs (84 to 88 atoms): 16 to 320 s each on 16 vCPUs (AMD EPYC).", "r²SCAN+rVV10 single point on a slab in our DFT code, with a search for lower electronic states, 2 runs (84 to 88 atoms): 80 to 102 s each on 16 vCPUs (AMD EPYC).", "optB88-vdW single point on a slab in our DFT code, with a search for lower electronic states, 2 runs (84 to 88 atoms): 35 to 71 s each on 16 vCPUs (AMD EPYC, Intel Xeon).", "RPBE single point on a slab in our DFT code, with a search for lower electronic states, 2 runs (84 to 88 atoms): 23 to 44 s each on 16 vCPUs (AMD EPYC).", "searches for saddles and their ends with a learned potential, and not DFT (88 atoms): 18 s on one shared H100.", "rev-vdW-DF2 force constants of an adsorbate by finite differences in our DFT code (88 atoms): 347 s on 16 vCPUs (AMD EPYC)."]}